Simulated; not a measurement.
{"formula": "Ti2Co21B6", "space_group": "Fm-3m", "property": "relaxed structure and formation energy", "method": {"name": "r²SCAN", "program": "dft", "known_error": "On magnetic metals in our tests, it missed measured formation enthalpies by 0.08 eV per atom and volumes by 2% on average. Its competing phases and elements may have used one too. Put on one zero, their energies agreed within 0.13 meV per atom in nine of ten, but about one magnetic run in fifty ended in another state."}, "notes": ["A learned potential took the relaxation's first steps, and DFT finished it. No distortion of lower symmetry was looked for, except any that an order of spins or orbitals brings, so the crystal may be unstable against one.", "The hull is built from a list of measured and predicted phases of these elements, in the same method. Most of those were relaxed by a learned potential and then loosely by DFT, which in a few left the potential's cell as it was.", "In our tests the cohesive energies of 22 transition metals missed by 0.4 eV per atom on average, and a compound carries its elements' errors in proportion.", "The states at the Fermi level are averaged over about 0.1 eV.", "A label such as Co1 counts that element's sites, in the structure's order.", "The formation energy is relative to ω-Ti (lower in r²SCAN than its usual form), ferromagnetic fcc Co (lower in r²SCAN than its usual form) and α-rhombohedral B.", "Our list of phases has no other structure of this formula, so none was compared.", "r²SCAN puts the magnetic metals Cr, Fe and Co too low in energy beside many of their compounds, so one that has been made can seem unstable, most of all where that element is among its competing phases. In our tests, the formation energies of CoSb, Co₂P, Zr₂Co, HfCo₂, FeGe, FeSi and Cr₃Si lay about 0.1 to 0.2 eV per atom above measured ones, but those of Pt's alloys with Cr or Fe (CrPt₃, FePt, FePt₃ and Fe₃Pt) lay about as far below.", "r²SCAN can give a metal moments that are too large, or that the real one lacks, and can choose the wrong order."], "values": {"formation_energy_eV_per_atom": -0.22, "energy_above_hull_meV_per_atom": 50, "cohesive_energy_eV_per_atom": 5.25, "band_gap_eV": 0.0, "states_at_fermi_level_per_eV_per_atom": 0.79, "unenhanced_sommerfeld_coefficient_mJ_per_K2_per_mol_of_atoms": 1.86, "density_g_per_cm3": 8.22, "volume_Å3_per_atom": 9.75, "magnetic_order": "ferromagnetic", "kind_of_order_is_decided_in_this_method": true, "net_moment_μB_per_formula_unit": 25.6, "dimensions_of_bonding": 3, "is_polar": false, "nearest_neighbours_Å": {"Co–B": 2.06, "Co–Co": 2.31, "Ti–Co": 2.39}, "neighbours": {"Ti": "16 Co (4 at 2.39 and 12 at 2.85 Å)", "Co1": "12 Co at 2.53 Å", "Co2": "3 B at 2.06 Å, 1 Ti at 2.39 Å and 9 Co (3 at 2.45 and 6 at 2.58 Å)", "Co3": "2 B at 2.09 Å (152° apart), 10 Co (1 at 2.31, 5 at 2.53 and 4 at 2.58 Å) and 2 Ti at 2.85 Å", "B": "8 Co (4 at 2.06 and 4 at 2.09 Å) [BCo₈ square antiprism]"}, "lowest_mixture_of_other_formulas": [{"formula": "Co", "share_of_atoms": 0.655}, {"formula": "TiB2", "space_group": "P6/mmm", "share_of_atoms": 0.207, "formation_energy_eV_per_atom": -1.115, "structure_is_from": "the Materials Project"}, {"formula": "CoB", "space_group": "Pnma", "share_of_atoms": 0.138, "formation_energy_eV_per_atom": -0.287, "structure_is_from": "the Materials Project"}], "energy_above_that_mixture_meV_per_atom": 50}, "structure": {"cell": {"a": 10.417}, "sites": [["Ti", "8c", 0.25, 0.25, 0.25], ["Co", "4a", 0, 0, 0], ["Co", "32f", 0.3823, 0.3823, 0.3823], ["Co", "48h", 0, 0.1715, 0.1715], ["B", "24e", 0.2747, 0, 0]], "relaxed_in": "r²SCAN", "before_relaxation": {"source": "a calculated one from the Materials Project", "space_group": "Fm-3m", "cell": {"a": 10.465}, "sites": [["Ti", "8c", 0.25, 0.25, 0.25], ["Co", "4a", 0, 0, 0], ["Co", "32f", 0.3821, 0.3821, 0.3821], ["Co", "48h", 0, 0.1691, 0.1691], ["B", "24e", 0.2752, 0, 0]]}}, "notes_on_the_results": {"notes": ["The relaxed crystal is itself among the listed phases, one from the Materials Project, and the Materials Project or the COD lists a sample in its space group."]}, "run_times": {"relaxation_and_ground_state": ["The learned potential PET-OMat, first guess at the structure, which DFT may not use (29 atoms): 7 s on 4 vCPUs (Intel Xeon).", "r²SCAN single point (29 atoms, 3×3×3 k-mesh, spin-polarised): 40 s on 4 vCPUs (AMD EPYC).", "r²SCAN single point, 3 runs (29 atoms, 6×6×6 k-mesh, spin-polarised, light settings): 44 s to 4.8 min each on 16 vCPUs (AMD EPYC), summing to 9.8 min.", "r²SCAN single point, 4 runs (29 atoms, 6×6×6 k-mesh, spin-polarised, light settings): 3.2 to 19 min each on 32 vCPUs, summing to 34 min.", "r²SCAN relaxation, 2 runs (29 atoms, spin-polarised): 28 s (5×5×5 k-mesh, 7 steps) and 36 s (7×7×7 k-mesh, 5 steps) on 16 vCPUs (AMD EPYC).", "r²SCAN single point (29 atoms, 6×6×6 k-mesh, light settings): 22 s on 4 vCPUs (AMD EPYC).", "r²SCAN single point, 5 runs (spin-polarised): from 11 s (29 atoms, 6×6×6 k-mesh, light settings) to 77 s (58 atoms, 108 k-points, light settings) on 16 vCPUs (AMD EPYC), summing to 2.5 min.", "r²SCAN single point, with its SCF unconverged, 2 runs (29 atoms, 6×6×6 k-mesh, spin-polarised, light settings): 3.8 to 14 min each on 16 vCPUs (AMD EPYC).", "r²SCAN single point with band energies (29 atoms, 7×7×7 k-mesh, bands at 47 k-points, spin-polarised): 53 s on 16 vCPUs (AMD EPYC).", "Together these used 26 vCPU-hours."]}}